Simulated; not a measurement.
{"formula": "ScMg2Pd2Zn", "space_group": "Pmc2_1", "property": "orbital make-up of the electronic states", "method": {"name": "r²SCAN, with Löwdin's projections of the states", "program": "our DFT code", "known_error": "In our tests on 61 crystals, our DFT code and VASP agreed within 0.05 eV on a centre and 1 point on a share nine times in ten, but another choice of orbitals often changes a share by 10 to 60% of itself, and typically moves a centre by 0.1 eV, or by 0.3 for an early metal's d and 0.7 for a metal's p."}, "notes": ["Our DFT code projects the states on free atoms' orbitals, made orthogonal by Löwdin's method, and our own script averages over energy, so counts and shares are approximate.", "A shell's centre is the mean energy of the middle 80% of its filled states, over all its element's atoms, and its marks are the means around their 10% and 90% points. Its count includes its share of the bonds, so a formally empty shell has one too.", "In our tests against measurement (in arXiv:1505.05245 and arXiv:2007.11150), r²SCAN put the d states of Zn and Cd 1.6 to 3.2 eV too high.", "Energies are from the Fermi level, and states are counted down to −12 eV, or −17 for Sc 3d and Zn 3d. A shell may have gaps between its marks, so its centre is a mean and needn't be a level. Weight in a distant band can pull a mark far out, and the centre too.", "Densities of states are of both spins, and are converged to about 5%, except beside narrow peaks and in dips. Those at the Fermi level are averaged over about 0.1 eV, so beside a steep edge they take in its tail.", "The d shell of Sc is wide enough to take in part of the neighbours' states, so its weight in the filled states and at the Fermi level can be too high."], "caution": "Some of these results are doubtful; see the notes after them.", "structure": {"cell": {"a": 3.877, "b": 8.238, "c": 6.685}, "sites": [["Sc", "2a", 0, 0.0828, 0], ["Mg", "2a", 0, 0.311, 0.408], ["Mg", "2b", 0.5, 0.4232, 0.0828], ["Pd", "2a", 0, 0.3783, 0.7957], ["Pd", "2b", 0.5, 0.1061, 0.2959], ["Zn", "2b", 0.5, 0.1915, 0.6815]], "relaxed_in": "r²SCAN", "starting_structure": "a calculated one from the Alexandria database"}, "values": {"filled_shells": {"Sc 3d": {"electrons_per_atom": 1.8, "centre_eV": -2.16, "lower_mark_eV": -4.7, "upper_mark_eV": -0.2}, "Pd 4d": {"electrons_per_atom": 9.6, "centre_eV": -3.53, "lower_mark_eV": -4.4, "upper_mark_eV": -2.7}, "Zn 3d": {"electrons_per_atom": 10.0, "centre_eV": -7.36, "lower_mark_eV": -7.4, "upper_mark_eV": -7.2}}, "states_at_the_fermi_level_per_eV_per_atom": 0.51, "mean_states_per_eV_per_atom_in_ranges_from_the_fermi_level": {"−1.5 to 0 eV": 0.36, "−0.3 to 0 eV": 0.46, "0 to 0.3 eV": 0.47, "0 to 1.5 eV": 0.56}, "shares_at_the_fermi_level_percent": {"Sc 3d": 36, "Pd 4d": 8, "the rest": 56}, "states_at_the_fermi_level_per_eV_per_atom_of_its_element": {"Sc 3d": 1.09, "Pd 4d": 0.12, "Zn 3d": 0.009}}, "ground_state": {"method": "r²SCAN", "program": "our DFT code", "energy_above_hull_meV_per_atom": 42, "magnetic_order": "none"}, "notes_on_the_results": {"notes": ["Within 1.5 eV of the Fermi level the density of states, per eV and atom and averaged over about 0.1 eV, is highest (0.73) at +0.95 eV. Within 1.5 eV of the Fermi level it is lowest (0.28) at −1.40 eV.", "The rest of the states lies in shells that aren't named, such as most elements' outer s, or in no orbital, as between the atoms. At the Fermi level it is so large that the named shells are a poor description. Most metals' empty p shells aren't projected on, so their neighbours' counts and shares take in part of that weight."]}, "run_times": {"this_property": ["Our DFT code, r²SCAN single point with density of states (12 atoms, 270 k-points, 1,360-point k-mesh for the density of states): 43 s on 16 vCPUs (AMD EPYC)."]}}